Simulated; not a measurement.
{"formula": "NbOI2Cl", "space_group": "C2", "property": "Bader charges", "method": {"name": "r²SCAN+rVV10, with Bader's analysis of the density", "program": "our DFT code", "known_error": "In our tests on over 100 crystals, our DFT code's and VASP's mean charges of an element differed by 0.01 e in the median, and by about 0.3 e at most, in perchlorates, where our DFT code's match a calculation with all the electrons."}, "notes": ["A Bader charge is not an oxidation state: in a salt it's usually smaller, and in an alloy it also counts how the atoms share the space.", "Our own script averages the atoms' charges, and gives any maximum of the density on a bond between two like atoms of a non-metal or metalloid to those atoms.", "The values leave out spin–orbit coupling.", "The remaining notes are on the crystal's structure and ground state.", "The gap of a halide in r²SCAN+rVV10 is typically 25 to 35% too narrow, by our tests.", "With spin–orbit coupling a gap in r²SCAN+rVV10 is usually too narrow, so it needn't be nearer the real one than the gap without."], "structure": {"cell": {"a": 14.323, "b": 3.888, "c": 11.782, "beta": 117.94}, "sites": [["Nb", "4c", 0.1125, 0, 0.1791], ["O", "4c", 0.1054, 0.5343, 0.1688], ["I", "4c", 0.1047, 0.0396, 0.4001], ["I", "4c", 0.1802, 0.5404, 0.7372], ["Cl", "4c", 0.0872, 0.0463, 0.9495]], "relaxed_in": "r²SCAN+rVV10", "starting_structure": "a calculated one, made by putting other elements into a structure from the Materials Project or the Crystallography Open Database and relaxing it with the learned potential PET-OMat"}, "values": {"mean_charges_e": {"Nb": 2.33, "O": -1.09, "I": -0.32, "Cl": -0.61}, "mean_basin_volumes_Å3": {"Nb": 11.7, "O": 14.8, "I": 44.4, "Cl": 28.8}}, "ground_state": {"method": "r²SCAN+rVV10", "program": "our DFT code", "energy_above_hull_meV_per_atom": 2, "magnetic_order": "none"}, "run_times": {"this_property": ["Our DFT code, r²SCAN+rVV10 single point with Bader charges (10 atoms, 144 k-points): 11 s on 16 vCPUs (AMD EPYC)."]}}